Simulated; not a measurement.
{"formula": "Au2SbP2", "space_group": "C2/m", "property": "electric field gradients and quadrupole couplings", "method": {"name": "r²SCAN", "program": "dft", "known_error": "These runs use's own PAW data, which differ from the ground state's."}, "notes": ["The gradients are for atoms at rest. Vzz is the tensor's principal value of largest size. A coupling is the size of eQVzz/h, for the isotope's tabulated quadrupole moment Q (Stone, IAEA, INDC(NDS)-0833, 2021). A site's number counts its element's sites in the structure's order.", "Spin–orbit coupling is left out, which can move the gradients at and beside Au and Sb. In our tests it moved some heavy elements' by next to nothing, and Bi's in Bi₂Se₃ by over half."], "caution": "Some of these results are doubtful; see the notes after them.", "values": {"sites": {"Au1": {"Vzz_1e21_V_per_m2": -46.0, "asymmetry": 0.13, "Vzz_axis": "towards a neighbouring P", "isotope": "197Au", "quadrupole_coupling_size_MHz": 609, "highest_NQR_line_MHz": 305}, "Au2": {"Vzz_1e21_V_per_m2": -45.5, "asymmetry": 0.05, "Vzz_axis": "towards a neighbouring P", "isotope": "197Au", "quadrupole_coupling_size_MHz": 602, "highest_NQR_line_MHz": 301}, "Sb": {"Vzz_1e21_V_per_m2": 13.4, "asymmetry": 0.99, "isotope": "121Sb", "quadrupole_coupling_size_MHz": 177, "highest_NQR_line_MHz": 46.8}, "P": {"Vzz_1e21_V_per_m2": -5.82, "asymmetry": 0.81}}}, "structure": {"cell": {"a": 6.075, "b": 15.285, "c": 4.988, "beta": 111.64}, "sites": [["Au", "4e", 0.25, 0.25, 0], ["Au", "4h", 0, 0.1316, 0.5], ["Sb", "4i", 0.2618, 0, 0.9967], ["P", "8j", 0.1803, 0.3657, 0.6657]], "relaxed_in": "r²SCAN", "starting_structure": "a calculated one, made by putting other elements into a structure from the Materials Project or the Crystallography Open Database and relaxing it with the learned potential PET-OMat"}, "ground_state": {"method": "r²SCAN", "program": "dft", "energy_above_hull_meV_per_atom": 0, "magnetic_order": "none"}, "notes_on_the_results": {"notes": ["By Löwdin's projections in the DFT code, Au1's d orbitals hold 9.66 electrons, and dxy + dx²−y² − (dxz + dyz)/2 − dz² is +0.22, with z along the axis of Vzz; Au2's d orbitals hold 9.64 electrons, and dxy + dx²−y² − (dxz + dyz)/2 − dz² is +0.20, with z along the axis of Vzz. These counts move charge from anions to cations, so they compare only between sites with like neighbours, and to about 0.03 electron. A positive imbalance makes Vzz more positive, but uneven p orbitals, which aren't counted, often outweigh it.", "The gradient at Au1 and Au2 is less sure than the known error says. Those of linear gold(I) were 11 to 38% too small, and those of square-planar gold(III) up to 1.9 mm/s off, most of all where the measured one is near zero.", "At Sb and P, a coarser mesh of k-points may change the gradient by up to a quarter, or by 0.04 × 10²¹ V/m² where it is small.", "Where the asymmetry is near 1, Vzz's sign and axis say little.", "The remaining notes are on the crystal's structure and ground state.", "The ground state's bands, in r²SCAN, touch or overlap only slightly, and that functional can close a real gap."]}, "run_times": {"this_property": ["r²SCAN single point with electric field gradients (10 atoms, 1,911 k-points): 58 s on 16 vCPUs (Intel Xeon).", "r²SCAN single point with electric field gradients on a coarser k-mesh as a check (10 atoms, 1,029 k-points): 2.5 min on 4 vCPUs (Intel Xeon).", "r²SCAN single point (10 atoms, 432 k-points): 17 s on 16 vCPUs (AMD EPYC).", "Together these used 30 vCPU-minutes."]}}